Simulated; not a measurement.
{"formula": "Sc2Ni3Ge4", "space_group": "Cmce", "property": "orbital make-up of the electronic states", "method": {"name": "r²SCAN, with Löwdin's projections of the states", "program": "our DFT code", "known_error": "In our tests on 61 crystals, our DFT code and VASP agreed within 0.05 eV on a centre and 1 point on a share nine times in ten, but another choice of orbitals often changes a share by 10 to 60% of itself, and typically moves a centre by 0.1 eV, or by 0.3 for an early metal's d and 0.7 for a metal's p."}, "notes": ["Our DFT code projects the states on free atoms' orbitals, made orthogonal by Löwdin's method, and our own script averages over energy, so counts and shares are approximate.", "A shell's centre is the mean energy of the middle 80% of its filled states, over all its element's atoms, and its marks are the means around their 10% and 90% points. Its count includes its share of the bonds, so a formally empty shell has one too.", "Energies are from the Fermi level, and states are counted down to −12 eV, or −17 for Sc 3d, Ge 4s and Ge 4p. A shell may have gaps between its marks, so its centre is a mean and needn't be a level. Weight in a distant band can pull a mark far out, and the centre too.", "Densities of states are of both spins, and are converged to about 5%, except beside narrow peaks and in dips. Those at the Fermi level are averaged over about 0.1 eV, so beside a steep edge they take in its tail.", "The rest of the states lies in shells that aren't named, such as most elements' outer s, or in no orbital, as between the atoms. Most metals' empty p shells aren't projected on, so their neighbours' counts and shares take in part of that weight.", "The d shell of Sc is wide enough to take in part of the neighbours' states, so its weight in the filled states and at the Fermi level can be too high."], "structure": {"cell": {"a": 5.4, "b": 13.941, "c": 7.017}, "sites": [["Sc", "8f", 0, 0.1093, 0.4063], ["Ni", "4a", 0, 0, 0], ["Ni", "8e", 0.25, 0.2723, 0.25], ["Ge", "8e", 0.25, 0.4422, 0.25], ["Ge", "8f", 0, 0.182, 0.0289]], "relaxed_in": "r²SCAN", "starting_structure": "a calculated one from the Alexandria database"}, "values": {"filled_shells": {"Sc 3d": {"electrons_per_atom": 2.0, "centre_eV": -2.28, "lower_mark_eV": -7.0, "upper_mark_eV": -0.3}, "Ni 3d": {"electrons_per_atom": 8.9, "centre_eV": -2.35, "lower_mark_eV": -3.9, "upper_mark_eV": -1.0}, "Ge 4s": {"electrons_per_atom": 1.4, "centre_eV": -9.22, "lower_mark_eV": -11.8, "upper_mark_eV": -4.3}, "Ge 4p": {"electrons_per_atom": 3.0, "centre_eV": -3.79, "lower_mark_eV": -7.7, "upper_mark_eV": -1.0}}, "states_at_the_fermi_level_per_eV_per_atom": 0.52, "mean_states_per_eV_per_atom_in_ranges_from_the_fermi_level": {"−1.5 to 0 eV": 0.65, "−0.3 to 0 eV": 0.55, "0 to 0.3 eV": 0.44, "0 to 1.5 eV": 0.42}, "shares_at_the_fermi_level_percent": {"Ni 3d": 38, "Sc 3d": 31, "Ge 4p": 23, "Ge 4s": 3, "the rest": 5}, "states_at_the_fermi_level_per_eV_per_atom_of_its_element": {"Sc 3d": 0.73, "Ni 3d": 0.59, "Ge 4s": 0.038, "Ge 4p": 0.26}}, "ground_state": {"method": "r²SCAN", "program": "our DFT code", "energy_above_hull_meV_per_atom": 40, "magnetic_order": "none"}, "notes_on_the_results": {"notes": ["Within 1.5 eV of the Fermi level the density of states, per eV and atom and averaged over about 0.1 eV, is highest (0.90) at −1.45 eV. Within 1.5 eV of the Fermi level it is lowest (0.35) at +0.35 eV."]}, "run_times": {"this_property": ["Our DFT code, r²SCAN single point with density of states (18 atoms, 245 k-points, 1,690-point k-mesh for the density of states): 2.1 min on 16 vCPUs (Intel Xeon)."]}}